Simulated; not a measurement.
{"material": "amorphous SiO₂/largely crystalline HfO₂ with an oxide layer of 50% Be and 50% V", "family": "dipole layers between amorphous silica and largely crystalline hafnia", "design": {"dopant": "V", "codopant": "Be", "share": 50}, "added_cations_1e14_per_cm2": {"Be": 3.63, "V": 3.63}, "method": "Learned potentials made this structure. NEP89 quenched the two films, and PET-MAD relaxed them, and then, with every mass set to 25 u, melted the middle of the stack at 5000 K, held it at 3200 K for 4.5 ps, cooled it to 1400 K in 9 ps and then to 100 K, and relaxed it. r²SCAN at 500 eV (PAW, Γ point, dipole correction) then relaxed it for up to 12 steps, towards 0.12 eV/Å. Atoms tagged 0 stayed where the potentials put them, and those tagged 2 moved as one body. The undoped stacks' and crystalline oxides' values were calculated beforehand in the DFT code, with the same PAW files. A threshold shift is the vacuum step of a blank, which is the same stack with a layer of HfO₂, less this stack's.", "check_against_measurements": "This method missed its check: for six elements, differences between mean shifts were 0.32 V off, where 0.25 was allowed and predicting no change gives 0.44. That supports a large change's direction, and not its size. The other quantities are unchecked. No measured shift was compared for Be. No measured shift was compared for V.", "limits": "There is no silicon channel, gate metal or fixed charge, and the layer was put at the interface by hand. The potentials have no explicit long-range electrostatics. PET-MAD's energies favour large dipoles more than r²SCAN's do, so it probably exaggerates differences between layers. The slab's free faces can set its gap. The melt's height is fixed by an assumed volume for each oxide, which the added thickness mostly repeats.", "note": "This is one small glass. Its step scatters from glass to glass by 0.6 to 1.2 V, depending on the layer, so only the mean of many is a prediction. A state's shares are as the DFT code divides it among the atoms, and another division would give other shares.", "zero_of_the_shifts": "The blank only adds HfO₂ to HfO₂, which should shift nothing, yet its vacuum step lies 0.26 ± 0.05 V from that of the stack with no layer, for an unknown cause. So the zero of these shifts is unsure by about that much, and those from the blank were mostly more negative than the measured ones.", "threshold_shift_of_all_cells_V": {"mean": 0.004, "standard_error": 0.084, "cells": 123, "mean_from_the_stack_with_no_layer": 0.261}, "r2SCAN": {"vacuum_step_hafnia_less_silica_eV": -1.868, "slab_gap_eV": 1.949, "highest_filled_state_shares": {"O": 0.93, "Si": 0.03, "Hf": 0.01, "V": 0.01, "Be": 0.02}, "lowest_empty_state_shares": {"O": 0.27, "Si": 0.0, "Hf": 0.03, "V": 0.7, "Be": 0.0}, "threshold_shift_V": 0.446, "largest_force_left_eV_per_angstrom": 0.101, "dopants": {"Be": {"effective_coordination_number": 3.1, "oxygen_bond_angstrom": 1.571, "share_of_its_oxygens_on_Si": 0.45, "share_of_its_oxygens_on_Hf": 0.36}, "V": {"effective_coordination_number": 4.3, "oxygen_bond_angstrom": 1.762, "share_of_its_oxygens_on_Si": 0.25, "share_of_its_oxygens_on_Hf": 0.5}}, "Si_O_Si_bridges": 42, "oxygens_on_one_Si": 12, "O_O_bonds": 0}, "structure_from_the_learned_potentials": {"cell_angstrom": [10.5, 10.5, 29.0], "elements": "O O Si O O O O O O Si Si O Si Si Si O O O Si O O O Si O O O Si Si O O Si O O O Si O Si O O Si O O O O O Si O Si O Si Si O O Si Si Si O O O O O Si O O O O Si Si O O O O Hf Hf O Hf O O Hf O Hf O O Hf Hf O Hf O Hf O O O O O O Hf O O O O O Hf O Hf O O Hf Hf O O Hf O O O O O O O O O Hf O O O O Hf O O Hf Hf Hf O O Hf O Hf Hf O O O O O Hf O O V O O Be Be O O O Be O O O O O V V V O O Be O", "tags": "1000010001111101010001000001111010010001110111011001110010010001001010101112121211112221212222111111221111212121222121221211221211112222222211221111111111111111111111", "positions_angstrom": [[5.302, 4.561, 10.319], [2.27, 1.735, 8.548], [4.449, 5.534, 6.351], [8.019, 7.15, 5.358], [8.524, 3.012, 6.583], [8.353, 3.572, 11.134], [5.318, 6.712, 5.61], [0.569, 9.319, 8.798], [6.514, 10.289, 7.848], [2.92, 0.755, 9.767], [0.45, 6.449, 12.645], [5.799, 8.661, 9.849], [1.132, 1.754, 11.998], [10.387, 8.105, 15.06], [6.81, 8.898, 8.666], [10.023, 1.213, 16.024], [5.598, 1.404, 5.986], [8.334, 9.035, 9.286], [6.651, 0.181, 6.25], [6.735, 7.722, 7.556], [9.37, 0.597, 8.002], [1.043, 8.983, 15.724], [8.494, 4.187, 7.695], [1.124, 5.967, 8.474], [9.398, 8.479, 7.049], [2.342, 7.92, 7.327], [1.857, 1.486, 6.961], [9.769, 3.444, 10.341], [4.357, 1.07, 10.468], [1.436, 5.343, 13.334], [10.02, 1.956, 14.573], [7.057, 4.287, 8.396], [3.918, 4.817, 12.586], [2.818, 5.676, 6.257], [5.484, 4.293, 8.74], [2.072, 3.016, 12.331], [4.62, 2.615, 6.483], [8.17, 0.663, 5.814], [8.886, 5.684, 7.279], [5.663, 8.177, 11.382], [0.455, 7.764, 13.592], [4.576, 6.988, 11.377], [1.88, 10.378, 6.729], [5.097, 9.514, 12.16], [0.349, 4.598, 10.617], [1.338, 5.74, 10.065], [4.791, 5.529, 7.946], [2.618, 4.181, 13.334], [7.044, 7.601, 11.955], [1.972, 9.331, 7.962], [1.638, 6.504, 7.007], [10.401, 2.103, 10.98], [0.547, 1.292, 13.458], [4.19, 5.436, 11.141], [9.27, 1.555, 6.679], [6.573, 7.714, 5.936], [1.004, 6.91, 11.157], [0.367, 1.914, 6.402], [4.869, 4.063, 5.751], [4.469, 1.309, 13.197], [4.868, 2.918, 8.085], [9.285, 6.987, 6.397], [3.149, 9.836, 8.954], [8.587, 1.97, 13.759], [9.59, 3.572, 8.723], [6.321, 9.27, 5.464], [5.092, 0.683, 11.888], [9.541, 9.507, 8.305], [1.938, 0.669, 11.079], [3.066, 2.214, 6.164], [2.878, 5.328, 10.207], [0.346, 6.641, 6.006], [3.156, 1.833, 18.426], [8.232, 4.474, 19.413], [3.085, 0.503, 20.044], [3.113, 0.761, 22.104], [10.151, 8.443, 19.86], [8.363, 9.853, 21.626], [4.756, 9.641, 19.478], [6.612, 7.448, 23.639], [1.422, 9.529, 19.537], [10.354, 0.444, 19.61], [10.124, 5.754, 19.981], [8.514, 9.674, 19.384], [10.112, 6.009, 22.116], [3.109, 4.635, 23.589], [8.366, 3.344, 23.212], [6.6, 3.226, 19.12], [4.864, 8.596, 23.21], [6.603, 5.587, 20.054], [1.364, 7.125, 21.823], [4.861, 1.879, 21.819], [4.863, 7.127, 21.821], [3.111, 9.885, 23.572], [6.991, 10.496, 16.517], [4.921, 4.434, 19.421], [4.781, 6.051, 18.168], [8.054, 0.975, 18.542], [5.158, 5.164, 15.695], [8.742, 8.571, 17.746], [10.111, 7.447, 23.638], [3.113, 6.008, 22.116], [6.623, 9.29, 19.776], [1.15, 4.168, 19.501], [5.046, 0.782, 18.34], [2.924, 5.794, 19.804], [6.612, 6.011, 22.113], [9.865, 1.771, 17.969], [10.117, 2.194, 23.632], [10.313, 3.532, 14.95], [8.363, 8.599, 23.211], [5.362, 2.251, 15.616], [8.368, 4.603, 21.633], [1.367, 1.879, 21.814], [1.358, 9.85, 21.625], [8.598, 3.272, 17.283], [6.615, 9.891, 23.582], [0.685, 5.122, 17.74], [4.868, 9.852, 21.626], [10.118, 4.637, 23.59], [10.045, 7.081, 18.321], [3.113, 2.191, 23.639], [8.558, 5.723, 17.871], [3.015, 6.826, 16.8], [4.858, 4.601, 21.633], [4.862, 3.344, 23.214], [1.309, 2.556, 18.083], [6.613, 4.638, 23.584], [6.378, 1.945, 17.423], [9.796, 4.766, 16.388], [2.876, 9.037, 16.346], [3.09, 3.287, 19.83], [8.361, 7.128, 21.822], [10.115, 0.76, 22.106], [6.613, 2.197, 23.635], [1.363, 8.594, 23.21], [6.613, 0.762, 22.107], [3.115, 7.445, 23.642], [10.112, 9.889, 23.581], [8.364, 1.878, 21.819], [2.292, 10.414, 17.786], [3.184, 8.354, 19.956], [1.366, 3.343, 23.212], [1.363, 4.599, 21.631], [4.534, 3.215, 17.747], [7.391, 9.031, 15.826], [4.276, 7.833, 15.078], [10.096, 6.753, 15.967], [4.887, 9.17, 14.52], [4.604, 1.199, 14.692], [6.517, 7.485, 16.402], [4.364, 8.501, 17.839], [6.562, 3.602, 13.104], [8.175, 6.783, 12.253], [8.958, 8.895, 15.011], [4.038, 10.296, 15.244], [3.148, 3.663, 14.758], [1.508, 7.846, 18.261], [9.374, 6.056, 12.582], [3.215, 7.071, 18.588], [7.562, 2.591, 12.435], [4.96, 6.677, 16.334], [6.642, 1.235, 11.734], [9.878, 3.188, 19.62], [4.525, 3.637, 15.44], [6.432, 9.14, 14.464]]}, "structure_after_r2SCAN": {"cell_angstrom": [10.5, 10.5, 29.0], "elements": "O O Si O O O O O O Si Si O Si Si Si O O O Si O O O Si O O O Si Si O O Si O O O Si O Si O O Si O O O O O Si O Si O Si Si O O Si Si Si O O O O O Si O O O O Si Si O O O O Hf Hf O Hf O O Hf O Hf O O Hf Hf O Hf O Hf O O O O O O Hf O O O O O Hf O Hf O O Hf Hf O O Hf O O O O O O O O O Hf O O O O Hf O O Hf Hf Hf O O Hf O Hf Hf O O O O O Hf O O V O O Be Be O O O Be O O O O O V V V O O Be O", "tags": "1000010001111101010001000001111010010001110111011001110010010001001010101112121211112221212222111111221111212121222121221211221211112222222211221111111111111111111111", "positions_angstrom": [[5.312, 4.57, 10.324], [2.27, 1.735, 8.548], [4.449, 5.534, 6.351], [8.019, 7.15, 5.358], [8.524, 3.012, 6.583], [8.403, 3.583, 11.101], [5.318, 6.712, 5.61], [0.569, 9.319, 8.798], [6.514, 10.289, 7.848], [2.965, 0.774, 9.709], [0.484, 6.607, 12.519], [5.79, 8.718, 9.856], [1.2, 1.808, 11.933], [10.361, 8.419, 14.679], [6.81, 8.898, 8.666], [9.991, 1.299, 15.833], [5.598, 1.404, 5.986], [8.333, 9.026, 9.287], [6.651, 0.181, 6.25], [6.735, 7.722, 7.556], [9.37, 0.597, 8.002], [0.951, 9.326, 15.392], [8.494, 4.187, 7.695], [1.124, 5.967, 8.474], [9.398, 8.479, 7.049], [2.342, 7.92, 7.327], [1.857, 1.486, 6.961], [9.814, 3.449, 10.315], [4.464, 1.093, 10.234], [1.426, 5.512, 13.282], [10.031, 1.993, 14.381], [7.057, 4.287, 8.396], [3.906, 4.879, 12.589], [2.818, 5.676, 6.257], [5.484, 4.293, 8.74], [2.006, 3.146, 12.299], [4.62, 2.615, 6.483], [8.17, 0.663, 5.814], [8.886, 5.684, 7.279], [5.59, 8.215, 11.367], [0.542, 8.031, 13.275], [4.521, 7.019, 11.307], [1.88, 10.378, 6.729], [4.971, 9.602, 12.115], [0.334, 4.642, 10.63], [1.36, 5.726, 10.036], [4.791, 5.529, 7.946], [2.566, 4.294, 13.311], [6.95, 7.674, 12.012], [1.972, 9.331, 7.962], [1.638, 6.504, 7.007], [10.483, 2.099, 10.881], [0.602, 1.285, 13.358], [4.186, 5.443, 11.126], [9.27, 1.555, 6.679], [6.573, 7.714, 5.936], [1.04, 6.969, 11.023], [0.367, 1.914, 6.402], [4.869, 4.063, 5.751], [4.508, 1.605, 12.85], [4.868, 2.918, 8.085], [9.285, 6.987, 6.397], [3.149, 9.836, 8.954], [8.6, 1.918, 13.579], [9.59, 3.572, 8.723], [6.321, 9.27, 5.464], [5.139, 0.788, 11.674], [9.541, 9.507, 8.305], [2.085, 0.74, 11.083], [3.066, 2.214, 6.164], [2.881, 5.265, 10.193], [0.346, 6.641, 6.006], [3.115, 2.148, 17.913], [8.149, 4.777, 18.914], [3.009, 0.818, 19.533], [3.05, 1.092, 21.577], [10.092, 8.744, 19.336], [8.3, 10.184, 21.098], [4.708, 9.968, 18.944], [6.548, 7.779, 23.111], [1.38, 9.818, 19.025], [10.303, 0.727, 19.188], [10.062, 6.075, 19.46], [8.42, 9.913, 18.903], [10.049, 6.34, 21.588], [3.046, 4.966, 23.062], [8.303, 3.675, 22.684], [6.485, 3.557, 18.638], [4.801, 8.927, 22.682], [6.546, 5.924, 19.525], [1.301, 7.456, 21.296], [4.798, 2.211, 21.291], [4.8, 7.458, 21.293], [3.047, 10.216, 23.045], [7.07, 10.802, 16.207], [4.84, 4.778, 18.908], [4.732, 6.427, 17.697], [7.989, 1.288, 18.277], [5.096, 5.469, 15.276], [8.657, 8.823, 17.242], [10.048, 7.778, 23.111], [3.05, 6.339, 21.588], [6.54, 9.475, 19.247], [1.116, 4.476, 19.007], [5.037, 1.182, 17.948], [2.852, 6.094, 19.272], [6.549, 6.342, 21.585], [9.813, 2.066, 17.665], [10.053, 2.526, 23.105], [10.284, 3.591, 14.654], [8.3, 8.93, 22.683], [5.375, 2.469, 15.305], [8.305, 4.934, 21.105], [1.304, 2.21, 21.286], [1.295, 10.182, 21.098], [8.483, 3.494, 16.854], [6.552, 10.222, 23.054], [0.612, 5.356, 17.226], [4.805, 10.183, 21.099], [10.054, 4.968, 23.062], [9.998, 7.363, 17.801], [3.05, 2.522, 23.111], [8.512, 5.969, 17.342], [2.974, 7.156, 16.27], [4.795, 4.932, 21.106], [4.799, 3.675, 22.686], [1.243, 2.83, 17.685], [6.55, 4.969, 23.056], [6.487, 2.209, 16.987], [9.723, 5.026, 15.887], [2.856, 9.352, 15.82], [3.074, 3.576, 19.345], [8.298, 7.459, 21.294], [10.052, 1.091, 21.578], [6.55, 2.528, 23.107], [1.3, 8.926, 22.682], [6.55, 1.093, 21.579], [3.052, 7.776, 23.114], [10.049, 10.22, 23.053], [8.301, 2.21, 21.291], [2.299, 10.711, 17.3], [3.15, 8.66, 19.432], [1.302, 3.675, 22.684], [1.3, 4.931, 21.103], [4.364, 3.67, 17.171], [7.399, 9.334, 15.439], [4.278, 8.131, 14.531], [10.071, 7.04, 15.543], [4.845, 9.491, 13.89], [4.591, 1.507, 14.347], [6.503, 7.772, 15.897], [4.313, 8.835, 17.292], [6.579, 3.559, 12.981], [8.166, 6.955, 12.272], [8.92, 9.153, 14.52], [3.994, 10.596, 14.764], [3.027, 3.759, 14.747], [1.46, 8.11, 17.79], [9.391, 6.234, 12.57], [3.182, 7.387, 18.06], [7.574, 2.556, 12.299], [4.922, 7.011, 15.814], [6.727, 1.174, 11.539], [9.817, 3.532, 19.196], [4.403, 3.844, 15.501], [6.4, 9.552, 14.145]]}, "run_times": ["melt and quench of 2 cells with the learned potential PET-MAD, 64 runs (166 atoms): 1,975 to 5,824 s each on 4 vCPUs (AMD EPYC, Intel Xeon).", "r²SCAN relaxation, 127 runs (166 atoms): 112 to 1,187 s each on 16 vCPUs (AMD EPYC, Intel Xeon).", "HSE06 single point, 4 runs (166 atoms): 580 to 856 s each on 16 vCPUs (AMD EPYC, Intel Xeon)."]}